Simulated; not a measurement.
{"formula": "Ta2NiSi", "space_group": "Amm2", "property": "orbital make-up of the electronic states", "method": {"name": "r²SCAN, with Löwdin's projections of the states", "program": "our DFT code", "known_error": "In our tests on 61 crystals, our DFT code and VASP agreed within 0.05 eV on a centre and 1 point on a share nine times in ten, but another choice of orbitals often changes a share by 10 to 60% of itself, and typically moves a centre by 0.1 eV, or by 0.3 for an early metal's d and 0.7 for a metal's p."}, "notes": ["Our DFT code projects the states on free atoms' orbitals, made orthogonal by Löwdin's method, and our own script averages over energy, so counts and shares are approximate.", "A shell's centre is the mean energy of the middle 80% of its filled states, over all its element's atoms, and its marks are the means around their 10% and 90% points. Its count includes its share of the bonds, so a formally empty shell has one too.", "Energies are from the Fermi level, and states are counted down to −12 eV, or −17 for Ta 5d and Si 3p. A shell may have gaps between its marks, so its centre is a mean and needn't be a level. Weight in a distant band can pull a mark far out, and the centre too.", "Densities of states are of both spins, and are converged to about 5%, except beside narrow peaks and in dips. Those at the Fermi level are averaged over about 0.1 eV, so beside a steep edge they take in its tail.", "The rest of the states lies in shells that aren't named, such as most elements' outer s, or in no orbital, as between the atoms. Most metals' empty p shells aren't projected on, so their neighbours' counts and shares take in part of that weight.", "These states are calculated without spin–orbit coupling, which would split Ta 5d."], "structure": {"cell": {"a": 3.585, "b": 3.418, "c": 9.61}, "sites": [["Ta", "2a", 0, 0, 0], ["Ta", "2b", 0.5, 0, 0.3115], ["Ni", "2a", 0, 0, 0.729], ["Si", "2b", 0.5, 0, 0.5878]], "relaxed_in": "r²SCAN", "starting_structure": "a calculated one from the Alexandria database"}, "values": {"filled_shells": {"Ta 5d": {"electrons_per_atom": 4.1, "centre_eV": -2.45, "lower_mark_eV": -5.7, "upper_mark_eV": -0.4}, "Ni 3d": {"electrons_per_atom": 8.8, "centre_eV": -2.53, "lower_mark_eV": -4.0, "upper_mark_eV": -0.9}, "Si 3p": {"electrons_per_atom": 3.0, "centre_eV": -3.98, "lower_mark_eV": -6.4, "upper_mark_eV": -1.2}}, "states_at_the_fermi_level_per_eV_per_atom": 0.69, "mean_states_per_eV_per_atom_in_ranges_from_the_fermi_level": {"−1.5 to 0 eV": 0.87, "−0.3 to 0 eV": 0.77, "0 to 0.3 eV": 0.55, "0 to 1.5 eV": 0.37}, "shares_at_the_fermi_level_percent": {"Ta 5d": 62, "Ni 3d": 24, "Si 3p": 6, "the rest": 9}, "states_at_the_fermi_level_per_eV_per_atom_of_its_element": {"Ta 5d": 0.85, "Ni 3d": 0.65, "Si 3p": 0.15}}, "ground_state": {"method": "r²SCAN", "program": "our DFT code", "energy_above_hull_meV_per_atom": 87, "magnetic_order": "none"}, "notes_on_the_results": {"notes": ["Within 1.5 eV of the Fermi level the density of states, per eV and atom and averaged over about 0.1 eV, is highest (1.31) at the lower end of that range. Within 1.5 eV of the Fermi level it is lowest (0.20) at +1.20 eV."]}, "run_times": {"this_property": ["Our DFT code, r²SCAN single point with density of states (4 atoms, 1,210 k-points, 7,200-point k-mesh for the density of states): 29 s on 16 vCPUs (Intel Xeon)."]}}